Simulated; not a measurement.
{"material": "Sr(001) on MoSi-ended Mo₃Si(001) (A15 structure)", "family": "metal films on silicides and a germanide", "design": {"metal": "Sr(001)", "substrate": "Mo3Si(001):MoSi"}, "interface": "Sr(001) on MoSi-ended Mo₃Si(001) (A15 structure)", "metal_structure": "fcc", "model": "A clean film on a clean face, at 0 K. It is strained to a common cell with at least six of its atoms to a layer, and never to a smaller one or a multiple of that, even where the two lattices match, so it usually meets the face at many different sites. The work of adhesion is the work to part them, or twice the metal's surface energy if that is less. The contact angle follows from it by the Young–Dupré equation.", "method": "r²SCAN+rVV10 with PAW at 450 eV, in the DFT code. The learned potential PET-MAD searched for the face's reconstruction and the film's placing, and DFT relaxed the lowest that it found, with the ceramic's lower half held and the film's outer layers rigid. There is no dipole correction. Each material's crystal and surface energy, and an insulator's band edges, were calculated once beforehand, and aren't among this design's timed runs.", "check_against_measurements": {"summary": "No measurement of wetting was found for these crystals, so the values are unchecked. On insulating oxides and halides, the same method's changes were 0.73 J/m² off, against 0.84 for predicting none.", "properties": {}}, "warnings": ["This face's ending names its highest atoms, or an ionic crystal's highest cation, which needn't make up its whole outer plane.", "To fit the cell, the film is strained by over 7% in one direction, far more than a thick film would hold. The work to part is that strained film's, while the metal's surface energy, which sets the contact angle and caps the work of adhesion, is the unstrained one."], "caution": "Some of these results are doubtful; see the notes after them.", "work_of_adhesion_J_per_m2": 0.84, "work_to_part_J_per_m2": 2.0, "work_to_part_before_sides_relax_J_per_m2": 2.34, "work_to_part_by_PET_MAD_J_per_m2": 1.78, "given_back_as_sides_relax_J_per_m2": {"film": 0.3, "ceramic": 0.04}, "contact_angle_degrees": 0, "metal_surface_energy_J_per_m2": 0.42, "ceramic_surface_energy_mean_of_both_faces_J_per_m2": 3.13, "first_layer_above_highest_ceramic_atom_angstrom": 2.43, "first_layer_to_nearest_ceramic_atom": {"Sr–Mo": {"least_angstrom": 3.29, "mean_angstrom": 3.32, "film_atoms": 8, "film_atoms_near_the_least": 8, "near_means_within_angstrom": 0.35}, "Sr–Si": {"least_angstrom": 3.12, "mean_angstrom": 3.36, "film_atoms": 8, "film_atoms_near_the_least": 6, "near_means_within_angstrom": 0.35}}, "in_the_top_angstrom_of_a_cell_of_the_bare_face": "1 Si and 2 Mo", "area_angstrom2": 142.5, "film_principal_strains": [0.0577, -0.0843], "angle_as_laid_between_film_shortest_in_plane_bond_and_face_shortest_repeat_degrees": 26.6, "k_mesh": [3, 2, 1], "crystals": ["Mo₃Si is indexed in Pm-3n, with a = 4.874 Å, as DFT relaxed it. It started from the Crystallography Open Database's entry 1539541, which PET-MAD relaxed first."], "structure_relaxed_by_PET_MAD": {"cell_angstrom": [[9.748, 0.0, 0.0], [0.0, 14.622, 0.0], [0.0, 0.0, 31.593]], "elements": ["Mo", "Mo", "Mo", "Mo", "Mo", "Mo", "Mo", "Mo", "Mo", "Mo", "Mo", "Mo", "Si", "Si", "Si", "Si", "Si", "Si", "Mo", "Mo", "Mo", "Mo", "Mo", "Mo", "Mo", "Mo", "Mo", "Mo", "Mo", "Mo", "Mo", "Mo", "Mo", "Mo", "Mo", "Mo", "Si", "Si", "Si", "Si", "Si", "Si", "Mo", "Mo", "Mo", "Mo", "Mo", "Mo", "Mo", "Mo", "Mo", "Mo", "Mo", "Mo", "Mo", "Mo", "Mo", "Mo", "Mo", "Mo", "Si", "Si", "Si", "Si", "Si", "Si", "Mo", "Mo", "Mo", "Mo", "Mo", "Mo", "Mo", "Mo", "Mo", "Mo", "Mo", "Mo", "Mo", "Mo", "Mo", "Mo", "Mo", "Mo", "Si", "Si", "Si", "Si", "Si", "Si", "Mo", "Mo", "Mo", "Mo", "Mo", "Mo", "Sr", "Sr", "Sr", "Sr", "Sr", "Sr", "Sr", "Sr", "Sr", "Sr", "Sr", "Sr", "Sr", "Sr", "Sr", "Sr", "Sr", "Sr", "Sr", "Sr", "Sr", "Sr", "Sr", "Sr", "Sr", "Sr", "Sr", "Sr", "Sr", "Sr", "Sr", "Sr"], "positions_angstrom": [[1.238, -0.033, 13.744], [1.244, 4.865, 13.808], [1.236, 9.749, 13.733], [6.099, 0.01, 13.769], [6.121, 4.876, 13.781], [6.121, 9.749, 13.754], [3.631, 14.628, 13.808], [3.636, 4.901, 13.741], [3.635, 9.741, 13.73], [8.501, 14.615, 13.783], [8.522, 4.86, 13.768], [8.499, 9.742, 13.755], [2.405, 12.18, 13.786], [2.435, 2.435, 13.76], [2.461, 7.311, 13.786], [7.283, 12.193, 13.853], [7.309, 2.434, 13.9], [7.335, 7.298, 13.852], [9.72, 12.181, 12.796], [9.729, 2.428, 12.814], [9.755, 7.3, 12.801], [4.866, 12.195, 12.8], [4.892, 2.445, 12.814], [4.901, 7.312, 12.794], [2.435, 10.963, 11.42], [2.439, 1.212, 11.431], [2.438, 6.087, 11.434], [7.304, 10.967, 11.438], [7.31, 1.22, 11.449], [7.316, 6.088, 11.442], [2.435, 13.408, 11.436], [2.433, 3.66, 11.432], [2.44, 8.531, 11.421], [7.303, 13.406, 11.443], [7.311, 3.653, 11.449], [7.314, 8.527, 11.439], [9.737, 0.002, 11.432], [9.756, 4.87, 11.445], [9.742, 9.745, 11.419], [4.864, 0.004, 11.444], [4.883, 4.872, 11.43], [4.878, 9.751, 11.418], [-0.003, 12.187, 10.314], [-0.001, 2.437, 10.322], [0.002, 7.305, 10.317], [4.874, 12.19, 10.317], [4.877, 2.436, 10.322], [4.879, 7.309, 10.314], [1.218, 0.0, 9.016], [1.218, 4.874, 9.016], [1.218, 9.748, 9.016], [6.093, 0.0, 9.016], [6.093, 4.874, 9.016], [6.093, 9.748, 9.016], [3.656, 0.0, 9.016], [3.656, 4.874, 9.016], [3.656, 9.748, 9.016], [8.53, 0.0, 9.016], [8.53, 4.874, 9.016], [8.53, 9.748, 9.016], [2.437, 12.185, 9.016], [2.437, 2.437, 9.016], [2.437, 7.311, 9.016], [7.311, 12.185, 9.016], [7.311, 2.437, 9.016], [7.311, 7.311, 9.016], [9.748, 12.185, 7.788], [9.748, 2.437, 7.788], [9.748, 7.311, 7.788], [4.874, 12.185, 7.788], [4.874, 2.437, 7.788], [4.874, 7.311, 7.788], [2.437, 10.961, 6.641], [2.437, 1.213, 6.641], [2.437, 6.087, 6.641], [7.311, 10.961, 6.641], [7.311, 1.213, 6.641], [7.311, 6.087, 6.641], [2.437, 13.409, 6.641], [2.437, 3.661, 6.641], [2.437, 8.535, 6.641], [7.311, 13.409, 6.641], [7.311, 3.661, 6.641], [7.311, 8.535, 6.641], [9.748, 14.622, 6.46], [9.748, 4.874, 6.46], [9.748, 9.748, 6.46], [4.874, 14.622, 6.46], [4.874, 4.874, 6.46], [4.874, 9.748, 6.46], [0.002, 12.185, 5.5], [0.002, 2.436, 5.5], [0.002, 7.31, 5.5], [4.876, 12.185, 5.5], [4.876, 2.436, 5.5], [4.876, 7.31, 5.5], [10.091, 7.587, 16.09], [7.651, 4.809, 16.965], [14.163, 2.867, 16.192], [14.288, 11.918, 16.086], [9.769, 11.956, 16.107], [14.607, 7.556, 16.109], [10.2, 16.641, 16.189], [16.717, 14.692, 16.97], [14.609, 6.005, 20.028], [10.944, 4.347, 19.756], [7.3, 2.447, 20.163], [15.936, 11.549, 19.92], [12.17, 9.759, 19.708], [8.413, 7.961, 19.918], [13.411, 15.162, 19.747], [9.744, 13.508, 20.036], [11.554, 7.018, 23.06], [7.899, 5.19, 23.06], [13.991, 3.362, 23.06], [12.773, 12.501, 23.06], [9.117, 10.673, 23.06], [15.21, 8.845, 23.06], [10.336, 16.156, 23.06], [16.428, 14.329, 23.06], [14.601, 6.104, 26.093], [10.945, 4.276, 26.093], [7.289, 2.448, 26.093], [15.819, 11.587, 26.093], [12.164, 9.759, 26.093], [8.508, 7.931, 26.093], [13.382, 15.242, 26.093], [9.726, 13.415, 26.093]]}, "structure_relaxed_by_DFT": {"cell_angstrom": [[9.748, 0.0, 0.0], [0.0, 14.622, 0.0], [0.0, 0.0, 31.593]], "elements": ["Mo", "Mo", "Mo", "Mo", "Mo", "Mo", "Mo", "Mo", "Mo", "Mo", "Mo", "Mo", "Si", "Si", "Si", "Si", "Si", "Si", "Mo", "Mo", "Mo", "Mo", "Mo", "Mo", "Mo", "Mo", "Mo", "Mo", "Mo", "Mo", "Mo", "Mo", "Mo", "Mo", "Mo", "Mo", "Si", "Si", "Si", "Si", "Si", "Si", "Mo", "Mo", "Mo", "Mo", "Mo", "Mo", "Mo", "Mo", "Mo", "Mo", "Mo", "Mo", "Mo", "Mo", "Mo", "Mo", "Mo", "Mo", "Si", "Si", "Si", "Si", "Si", "Si", "Mo", "Mo", "Mo", "Mo", "Mo", "Mo", "Mo", "Mo", "Mo", "Mo", "Mo", "Mo", "Mo", "Mo", "Mo", "Mo", "Mo", "Mo", "Si", "Si", "Si", "Si", "Si", "Si", "Mo", "Mo", "Mo", "Mo", "Mo", "Mo", "Sr", "Sr", "Sr", "Sr", "Sr", "Sr", "Sr", "Sr", "Sr", "Sr", "Sr", "Sr", "Sr", "Sr", "Sr", "Sr", "Sr", "Sr", "Sr", "Sr", "Sr", "Sr", "Sr", "Sr", "Sr", "Sr", "Sr", "Sr", "Sr", "Sr", "Sr", "Sr"], "positions_angstrom": [[1.239, -0.019, 13.748], [1.241, 4.875, 13.779], [1.238, 9.749, 13.731], [6.109, 0.007, 13.753], [6.122, 4.889, 13.756], [6.11, 9.76, 13.738], [3.638, 14.632, 13.779], [3.64, 4.901, 13.748], [3.642, 9.757, 13.73], [8.506, 14.617, 13.756], [8.519, 4.875, 13.752], [8.52, 9.745, 13.738], [2.418, 12.188, 13.764], [2.44, 2.442, 13.74], [2.461, 7.317, 13.762], [7.301, 12.189, 13.835], [7.313, 2.441, 13.882], [7.332, 7.316, 13.837], [9.732, 12.188, 12.801], [9.739, 2.436, 12.815], [9.754, 7.303, 12.806], [4.874, 12.201, 12.807], [4.887, 2.444, 12.813], [4.896, 7.314, 12.803], [2.433, 10.972, 11.414], [2.438, 1.222, 11.421], [2.443, 6.097, 11.42], [7.307, 10.974, 11.426], [7.311, 1.228, 11.438], [7.318, 6.098, 11.427], [2.434, 13.404, 11.421], [2.439, 3.657, 11.42], [2.439, 8.529, 11.414], [7.31, 13.403, 11.427], [7.315, 3.65, 11.438], [7.315, 8.526, 11.426], [9.747, 0.005, 11.423], [9.759, 4.874, 11.429], [9.747, 9.748, 11.415], [4.867, 0.002, 11.428], [4.879, 4.877, 11.422], [4.876, 9.748, 11.42], [-0.005, 12.188, 10.334], [-0.003, 2.439, 10.342], [0.001, 7.309, 10.337], [4.875, 12.188, 10.338], [4.879, 2.438, 10.342], [4.881, 7.314, 10.336], [1.218, 0.0, 9.016], [1.218, 4.874, 9.016], [1.218, 9.748, 9.016], [6.093, 0.0, 9.016], [6.093, 4.874, 9.016], [6.093, 9.748, 9.016], [3.656, 0.0, 9.016], [3.656, 4.874, 9.016], [3.656, 9.748, 9.016], [8.53, 0.0, 9.016], [8.53, 4.874, 9.016], [8.53, 9.748, 9.016], [2.437, 12.185, 9.016], [2.437, 2.437, 9.016], [2.437, 7.311, 9.016], [7.311, 12.185, 9.016], [7.311, 2.437, 9.016], [7.311, 7.311, 9.016], [9.748, 12.185, 7.788], [9.748, 2.437, 7.788], [9.748, 7.311, 7.788], [4.874, 12.185, 7.788], [4.874, 2.437, 7.788], [4.874, 7.311, 7.788], [2.437, 10.961, 6.641], [2.437, 1.213, 6.641], [2.437, 6.087, 6.641], [7.311, 10.961, 6.641], [7.311, 1.213, 6.641], [7.311, 6.087, 6.641], [2.437, 13.409, 6.641], [2.437, 3.661, 6.641], [2.437, 8.535, 6.641], [7.311, 13.409, 6.641], [7.311, 3.661, 6.641], [7.311, 8.535, 6.641], [9.748, 14.622, 6.46], [9.748, 4.874, 6.46], [9.748, 9.748, 6.46], [4.874, 14.622, 6.46], [4.874, 4.874, 6.46], [4.874, 9.748, 6.46], [0.002, 12.185, 5.5], [0.002, 2.436, 5.5], [0.002, 7.31, 5.5], [4.876, 12.185, 5.5], [4.876, 2.436, 5.5], [4.876, 7.31, 5.5], [10.097, 7.496, 16.079], [7.517, 4.793, 16.958], [14.193, 2.702, 16.13], [14.3, 12.019, 16.072], [9.85, 11.941, 16.081], [14.535, 7.578, 16.083], [10.191, 16.818, 16.129], [16.867, 14.736, 16.956], [14.572, 6.002, 19.959], [10.906, 4.357, 19.696], [7.295, 2.449, 20.116], [15.956, 11.571, 19.883], [12.18, 9.761, 19.635], [8.392, 7.952, 19.879], [13.441, 15.149, 19.684], [9.774, 13.512, 19.968], [11.558, 7.015, 22.999], [7.903, 5.187, 22.999], [13.995, 3.36, 22.999], [12.777, 12.499, 22.999], [9.121, 10.671, 22.999], [15.214, 8.843, 22.999], [10.34, 16.154, 22.999], [16.432, 14.326, 22.999], [14.605, 6.101, 26.032], [10.949, 4.274, 26.032], [7.294, 2.446, 26.032], [15.823, 11.585, 26.032], [12.168, 9.757, 26.032], [8.512, 7.929, 26.032], [13.386, 15.24, 26.032], [9.731, 13.412, 26.032]]}, "work_of_adhesion_is_capped": "The calculated work to part is larger than the metal's own work of cohesion, so the work of adhesion is the latter. The work to part is the interface's, and a margin of under about 0.1 J/m² doesn't settle which would break first.", "notes_on_the_results": {"warnings": ["The first layer's atoms have moved sideways against one another by 1.2 Å in rms, so that layer has turned or rearranged under the rest of the film, and the results are for that structure. In PET-MAD this placing takes 1.78 J/m² to part, against a median of 1.78 for all 16."]}, "run_times": ["search of a film's placings with PET-MAD (128 atoms): 207 s on 16 vCPUs (AMD EPYC).", "r²SCAN+rVV10 relaxation of a slab, 5 runs (32 to 128 atoms): 73 to 527 s each on 16 vCPUs (AMD EPYC, Intel Xeon)."]}